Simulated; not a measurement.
{"series": "interstitial H in a stack of SiO₂ on Si(001), by its depth at interface 1, Si(001) under SiO₂", "what_changes": "its depth, and with it the local bonds and strain, and the potential of any built-in field, which in a glass is an accident of this small cell", "about": "These values are gathered from the members' own records, and the series may have further members that aren't given here. A pair of members is compared in the methods that have both. The methods disagree on it if two put it in opposite orders, each by more than any stated margin, and it's otherwise too close to tell if one is within that margin. Signs are counted likewise. A percentage is null where the mean size is within the margin. Agreement between methods doesn't show that they're right.", "quantities": [{"quantity": "the formation energy of charge −1, in eV, with atoms exchanged with their elements and the Fermi level at the valence edge of Si", "methods_and_checks": ["Plane-wave PAW DFT, with waves that fade out about a cutoff of 510 eV and end at 561, the one k-point (¼, ¼, ¼) and 0.01 eV of Gaussian smearing. The meta-GGA r²SCAN and the screened hybrid HSE06 each relaxed all the atoms, at a fixed lattice. Each cell is a periodic stack of 200 to 350 atoms or so, and a charge's images are corrected for in a model of layered dielectrics. Each charge has the lowest form that a search found near that site with the charge kept at the defect. Where a level lies outside the stack's gap, one of its charges is only metastable, and may lie several eV over a form that gives its carrier to the bands. A layer's band edges are calculated apart, in the same functional on a k-mesh, and lined up by the potential at its inner atoms. They are the bulk material's, and lack a thin layer's confinement, though a monolayer's are those of the lone sheet. A crystal's have r²SCAN's shift from spin–orbit coupling, which nothing else has, and a glass's lie in the tails of its bands. Against 10 measured levels of dangling bonds at Si and SiC under SiO₂, HSE06 was 0.58 eV off on average (28% of the gap). That failed our check, as it did no better between like cases than predicting no change. On Si its +1/0 levels were on average 0.31 eV too low (28%), and its 0/−1 levels 0.13 eV too high (12%). On SiC those of a C adatom over a second-layer C, which may not be the measured centre, were 2.01 eV too high (62%). Against 46 measured levels of main-group defects in bulk crystals, placed in the middle of such stacks' channels, HSE06 gave a value for 43, and was 0.13 eV off on average (7% of the gap). That missed our marks, but beat predicting no change between like cases. Against 24 measured levels of transition metals placed likewise, HSE06 was 0.18 eV off on average (13% of the gap). That passed our check. Against 9 measured levels in insulators, which are less surely assigned, HSE06 gave a value for 7, and was 0.54 eV off on average (8% of the insulator's calculated gap), mostly too low. That missed our marks, but beat predicting no change between like cases. Against 36 measured valence offsets at insulators, HSE06 was 0.73 eV off on average (36% of their size), mostly too low. That missed our marks, but beat predicting no change between like cases. HSE06's isotropic hyperfine couplings were a median of 22% from 9 measured ones. That missed our marks, but beat predicting no change between like cases."], "members": [{"member": "8.9 Å into the Si from interface 2, Si(001) under SiO₂ (started beside Si79)", "HSE06": 2.45, "HISS": 2.83, "r²SCAN": 2.2}, {"member": "1.7 Å into the Si from interface 1, Si(001) under SiO₂ (started beside Si102)", "HSE06": 2.21, "HISS": 2.54, "r²SCAN": 1.93}, {"member": "1.7 Å into the Si from interface 1, Si(001) under SiO₂ (started beside O189)", "note": "In charge +1 the atoms ended in different forms in HSE06 and r²SCAN, so part of their difference is one of structure.", "HSE06": 2.21, "HISS": 2.54, "r²SCAN": 1.93}, {"member": "1.6 Å into the Si from interface 1, Si(001) under SiO₂ (started beside Si121)", "HSE06": 1.9, "HISS": 2.2, "r²SCAN": 1.6}, {"member": "0.4 Å into the amorphous SiO₂ from interface 1, Si(001) under SiO₂ (started beside O197)", "note": "In charge −1 the atoms ended in different forms in HSE06 and r²SCAN, so part of their difference is one of structure. In HSE06's charge 0 the defect's rebonding has left Si120 short of a bond, about 5 Å away and 2.6 Å into the Si from interface 1, Si(001) under SiO₂. In charge 0 an unpaired electron is centred there. A carrier on such an atom counts as staying at the defect, but the place given and the model of the images don't follow it there. ", "HSE06": 2.12, "HISS": 2.44, "r²SCAN": 1.81}, {"member": "0.4 Å into the amorphous SiO₂ from interface 1, Si(001) under SiO₂ (started beside O238)", "note": "In HSE06's charge 0 the defect's rebonding has left Si120 short of a bond, about 5 Å away and 2.6 Å into the Si from interface 1, Si(001) under SiO₂. In charge 0 an unpaired electron is centred there. A carrier on such an atom counts as staying at the defect, but the place given and the model of the images don't follow it there. ", "HSE06": 2.24, "HISS": 2.55, "r²SCAN": 1.92}, {"member": "2.2 Å into the amorphous SiO₂ from interface 1, Si(001) under SiO₂ (started beside O201)", "HSE06": 3.0, "HISS": 3.33, "r²SCAN": 2.63}], "agreement": {"margin": 0.05, "all methods": {"on_each_member's_sign": {"agree": 7, "disagree": 0}, "on_each_pair's_order": {"agree": 18, "disagree": 0, "too_close_to_tell": 3}}, "HISS against HSE06": {"on_each_member's_sign": {"agree": 7, "disagree": 0}, "on_each_pair's_order": {"agree": 18, "disagree": 0, "too_close_to_tell": 3}, "mean_difference": 0.329, "mean_absolute_difference_as_percent_of_the_mean_size": 14.3, "mean_absolute_difference_in_changes_between_members_as_percent_of_their_mean_size": 7.3}, "r²SCAN against HSE06": {"on_each_member's_sign": {"agree": 7, "disagree": 0}, "on_each_pair's_order": {"agree": 18, "disagree": 0, "too_close_to_tell": 3}, "mean_difference": -0.301, "mean_absolute_difference_as_percent_of_the_mean_size": 13.1, "mean_absolute_difference_in_changes_between_members_as_percent_of_their_mean_size": 11.8}}}, {"quantity": "the level 0/−1, in eV over the valence edge of Si", "methods_and_checks": ["Plane-wave PAW DFT, with waves that fade out about a cutoff of 510 eV and end at 561, the one k-point (¼, ¼, ¼) and 0.01 eV of Gaussian smearing. The meta-GGA r²SCAN and the screened hybrid HSE06 each relaxed all the atoms, at a fixed lattice. Each cell is a periodic stack of 200 to 350 atoms or so, and a charge's images are corrected for in a model of layered dielectrics. Each charge has the lowest form that a search found near that site with the charge kept at the defect. Where a level lies outside the stack's gap, one of its charges is only metastable, and may lie several eV over a form that gives its carrier to the bands. A layer's band edges are calculated apart, in the same functional on a k-mesh, and lined up by the potential at its inner atoms. They are the bulk material's, and lack a thin layer's confinement, though a monolayer's are those of the lone sheet. A crystal's have r²SCAN's shift from spin–orbit coupling, which nothing else has, and a glass's lie in the tails of its bands. Against 10 measured levels of dangling bonds at Si and SiC under SiO₂, HSE06 was 0.58 eV off on average (28% of the gap). That failed our check, as it did no better between like cases than predicting no change. On Si its +1/0 levels were on average 0.31 eV too low (28%), and its 0/−1 levels 0.13 eV too high (12%). On SiC those of a C adatom over a second-layer C, which may not be the measured centre, were 2.01 eV too high (62%). Against 46 measured levels of main-group defects in bulk crystals, placed in the middle of such stacks' channels, HSE06 gave a value for 43, and was 0.13 eV off on average (7% of the gap). That missed our marks, but beat predicting no change between like cases. Against 24 measured levels of transition metals placed likewise, HSE06 was 0.18 eV off on average (13% of the gap). That passed our check. Against 9 measured levels in insulators, which are less surely assigned, HSE06 gave a value for 7, and was 0.54 eV off on average (8% of the insulator's calculated gap), mostly too low. That missed our marks, but beat predicting no change between like cases. Against 36 measured valence offsets at insulators, HSE06 was 0.73 eV off on average (36% of their size), mostly too low. That missed our marks, but beat predicting no change between like cases. HSE06's isotropic hyperfine couplings were a median of 22% from 9 measured ones. That missed our marks, but beat predicting no change between like cases."], "members": [{"member": "in charge 0, 7.1 Å into the Si from interface 1, Si(001) under SiO₂; in charge −1, 8.9 Å into the Si from interface 2, Si(001) under SiO₂ (started beside Si79)", "note": "In HSE06 these two charges are never the lowest together.", "HISS": 0.95, "TASK": 0.6, "r²SCAN": 0.53}, {"member": "in charge 0, 1.2 Å into the Si from interface 1, Si(001) under SiO₂; in charge −1, 1.6 Å into the Si from interface 1, Si(001) under SiO₂ (started beside Si121)", "note": "In HSE06 these two charges are never the lowest together.", "HSE06": 0.65, "HISS": 0.98, "TASK": 0.45, "r²SCAN": 0.42}, {"member": "in charge 0, 0.5 Å into the Si from interface 1, Si(001) under SiO₂; in charge −1, 1.7 Å into the Si from interface 1, Si(001) under SiO₂ (started beside Si102)"}, {"member": "in charge 0, 0.5 Å into the Si from interface 1, Si(001) under SiO₂; in charge −1, 1.7 Å into the Si from interface 1, Si(001) under SiO₂ (started beside O189)", "note": "In charge +1 the atoms ended in different forms in HSE06 and r²SCAN, so part of their difference is one of structure."}, {"member": "in charge 0, 0.4 Å into the amorphous SiO₂ from interface 1, Si(001) under SiO₂; in charge −1, 0.4 Å into the amorphous SiO₂ from interface 1, Si(001) under SiO₂ (started beside O238)", "note": "In HSE06 these two charges are never the lowest together. In HSE06's charge 0 the defect's rebonding has left Si120 short of a bond, about 5 Å away and 2.6 Å into the Si from interface 1, Si(001) under SiO₂. In charge 0 an unpaired electron is centred there. A carrier on such an atom counts as staying at the defect, but the place given and the model of the images don't follow it there. "}, {"member": "in charge 0, 0.6 Å into the amorphous SiO₂ from interface 1, Si(001) under SiO₂; in charge −1, 0.4 Å into the amorphous SiO₂ from interface 1, Si(001) under SiO₂ (started beside O197)", "note": "In HSE06 these two charges are never the lowest together. In charge −1 the atoms ended in different forms in HSE06 and r²SCAN, so part of their difference is one of structure. In HSE06's charge 0 the defect's rebonding has left Si120 short of a bond, about 5 Å away and 2.6 Å into the Si from interface 1, Si(001) under SiO₂. In charge 0 an unpaired electron is centred there. A carrier on such an atom counts as staying at the defect, but the place given and the model of the images don't follow it there. "}, {"member": "in charge 0, 2.7 Å into the amorphous SiO₂ from interface 1, Si(001) under SiO₂; in charge −1, 2.2 Å into the amorphous SiO₂ from interface 1, Si(001) under SiO₂ (started beside O201)", "note": "In HSE06 these two charges are never the lowest together.", "HSE06": 0.54, "HISS": 0.89, "TASK": 0.11, "r²SCAN": 0.27}]}, {"quantity": "the level +1/−1, in eV over the valence edge of Si", "methods_and_checks": ["Plane-wave PAW DFT, with waves that fade out about a cutoff of 510 eV and end at 561, the one k-point (¼, ¼, ¼) and 0.01 eV of Gaussian smearing. The meta-GGA r²SCAN and the screened hybrid HSE06 each relaxed all the atoms, at a fixed lattice. Each cell is a periodic stack of 200 to 350 atoms or so, and a charge's images are corrected for in a model of layered dielectrics. Each charge has the lowest form that a search found near that site with the charge kept at the defect. Where a level lies outside the stack's gap, one of its charges is only metastable, and may lie several eV over a form that gives its carrier to the bands. A layer's band edges are calculated apart, in the same functional on a k-mesh, and lined up by the potential at its inner atoms. They are the bulk material's, and lack a thin layer's confinement, though a monolayer's are those of the lone sheet. A crystal's have r²SCAN's shift from spin–orbit coupling, which nothing else has, and a glass's lie in the tails of its bands. Against 10 measured levels of dangling bonds at Si and SiC under SiO₂, HSE06 was 0.58 eV off on average (28% of the gap). That failed our check, as it did no better between like cases than predicting no change. On Si its +1/0 levels were on average 0.31 eV too low (28%), and its 0/−1 levels 0.13 eV too high (12%). On SiC those of a C adatom over a second-layer C, which may not be the measured centre, were 2.01 eV too high (62%). Against 46 measured levels of main-group defects in bulk crystals, placed in the middle of such stacks' channels, HSE06 gave a value for 43, and was 0.13 eV off on average (7% of the gap). That missed our marks, but beat predicting no change between like cases. Against 24 measured levels of transition metals placed likewise, HSE06 was 0.18 eV off on average (13% of the gap). That passed our check. Against 9 measured levels in insulators, which are less surely assigned, HSE06 gave a value for 7, and was 0.54 eV off on average (8% of the insulator's calculated gap), mostly too low. That missed our marks, but beat predicting no change between like cases. Against 36 measured valence offsets at insulators, HSE06 was 0.73 eV off on average (36% of their size), mostly too low. That missed our marks, but beat predicting no change between like cases. HSE06's isotropic hyperfine couplings were a median of 22% from 9 measured ones. That missed our marks, but beat predicting no change between like cases."], "members": [{"member": "in charge +1, 7.0 Å into the Si from interface 1, Si(001) under SiO₂; in charge −1, 8.9 Å into the Si from interface 2, Si(001) under SiO₂ (started beside Si79)", "HSE06": 0.8, "TASK": 0.65}, {"member": "in charge +1, 1.5 Å into the Si from interface 1, Si(001) under SiO₂; in charge −1, 1.6 Å into the Si from interface 1, Si(001) under SiO₂ (started beside Si121)", "r²SCAN": 0.46}, {"member": "in charge +1, 1.5 Å into the Si from interface 1, Si(001) under SiO₂; in charge −1, 0.4 Å into the amorphous SiO₂ from interface 1, Si(001) under SiO₂ (started beside O197)", "note": "In charge −1 the atoms ended in different forms in HSE06 and r²SCAN, so part of their difference is one of structure. In HSE06's charge 0 the defect's rebonding has left Si120 short of a bond, about 5 Å away and 2.6 Å into the Si from interface 1, Si(001) under SiO₂. In charge 0 an unpaired electron is centred there. A carrier on such an atom counts as staying at the defect, but the place given and the model of the images don't follow it there. ", "HSE06": 0.86, "HISS": 1.12, "r²SCAN": 0.6}, {"member": "in charge +1, 1.0 Å into the amorphous SiO₂ from interface 1, Si(001) under SiO₂; in charge −1, 0.4 Å into the amorphous SiO₂ from interface 1, Si(001) under SiO₂ (started beside O238)", "note": "In HSE06's charge 0 the defect's rebonding has left Si120 short of a bond, about 5 Å away and 2.6 Å into the Si from interface 1, Si(001) under SiO₂. In charge 0 an unpaired electron is centred there. A carrier on such an atom counts as staying at the defect, but the place given and the model of the images don't follow it there. ", "TASK": 0.54}, {"member": "in charge +1, 3.7 Å into the amorphous SiO₂ from interface 1, Si(001) under SiO₂; in charge −1, 2.2 Å into the amorphous SiO₂ from interface 1, Si(001) under SiO₂ (started beside O201)"}]}, {"quantity": "the formation energy of charge 0, in eV, with atoms exchanged with their elements", "methods_and_checks": ["Plane-wave PAW DFT, with waves that fade out about a cutoff of 510 eV and end at 561, the one k-point (¼, ¼, ¼) and 0.01 eV of Gaussian smearing. The meta-GGA r²SCAN and the screened hybrid HSE06 each relaxed all the atoms, at a fixed lattice. Each cell is a periodic stack of 200 to 350 atoms or so, and a charge's images are corrected for in a model of layered dielectrics. Each charge has the lowest form that a search found near that site with the charge kept at the defect. Where a level lies outside the stack's gap, one of its charges is only metastable, and may lie several eV over a form that gives its carrier to the bands. A layer's band edges are calculated apart, in the same functional on a k-mesh, and lined up by the potential at its inner atoms. They are the bulk material's, and lack a thin layer's confinement, though a monolayer's are those of the lone sheet. A crystal's have r²SCAN's shift from spin–orbit coupling, which nothing else has, and a glass's lie in the tails of its bands. Against 10 measured levels of dangling bonds at Si and SiC under SiO₂, HSE06 was 0.58 eV off on average (28% of the gap). That failed our check, as it did no better between like cases than predicting no change. On Si its +1/0 levels were on average 0.31 eV too low (28%), and its 0/−1 levels 0.13 eV too high (12%). On SiC those of a C adatom over a second-layer C, which may not be the measured centre, were 2.01 eV too high (62%). Against 46 measured levels of main-group defects in bulk crystals, placed in the middle of such stacks' channels, HSE06 gave a value for 43, and was 0.13 eV off on average (7% of the gap). That missed our marks, but beat predicting no change between like cases. Against 24 measured levels of transition metals placed likewise, HSE06 was 0.18 eV off on average (13% of the gap). That passed our check. Against 9 measured levels in insulators, which are less surely assigned, HSE06 gave a value for 7, and was 0.54 eV off on average (8% of the insulator's calculated gap), mostly too low. That missed our marks, but beat predicting no change between like cases. Against 36 measured valence offsets at insulators, HSE06 was 0.73 eV off on average (36% of their size), mostly too low. That missed our marks, but beat predicting no change between like cases. HSE06's isotropic hyperfine couplings were a median of 22% from 9 measured ones. That missed our marks, but beat predicting no change between like cases."], "members": [{"member": "7.1 Å into the Si from interface 1, Si(001) under SiO₂ (started beside Si79)", "HSE06": 1.78, "HISS": 1.87, "r²SCAN": 1.67}, {"member": "1.2 Å into the Si from interface 1, Si(001) under SiO₂ (started beside Si121)", "HSE06": 1.25, "HISS": 1.22, "r²SCAN": 1.17}, {"member": "0.5 Å into the Si from interface 1, Si(001) under SiO₂ (started beside O189)", "note": "In charge +1 the atoms ended in different forms in HSE06 and r²SCAN, so part of their difference is one of structure.", "HSE06": 1.37, "r²SCAN": 1.27}, {"member": "0.5 Å into the Si from interface 1, Si(001) under SiO₂ (started beside Si102)", "HSE06": 1.37, "r²SCAN": 1.27}, {"member": "0.4 Å into the amorphous SiO₂ from interface 1, Si(001) under SiO₂ (started beside O238)", "note": "In HSE06's charge 0 the defect's rebonding has left Si120 short of a bond, about 5 Å away and 2.6 Å into the Si from interface 1, Si(001) under SiO₂. In charge 0 an unpaired electron is centred there. A carrier on such an atom counts as staying at the defect, but the place given and the model of the images don't follow it there. "}, {"member": "0.6 Å into the amorphous SiO₂ from interface 1, Si(001) under SiO₂ (started beside O197)", "note": "In charge −1 the atoms ended in different forms in HSE06 and r²SCAN, so part of their difference is one of structure. In HSE06's charge 0 the defect's rebonding has left Si120 short of a bond, about 5 Å away and 2.6 Å into the Si from interface 1, Si(001) under SiO₂. In charge 0 an unpaired electron is centred there. A carrier on such an atom counts as staying at the defect, but the place given and the model of the images don't follow it there. ", "HSE06": 1.32, "HISS": 1.34, "r²SCAN": 1.2}, {"member": "2.7 Å into the amorphous SiO₂ from interface 1, Si(001) under SiO₂ (started beside O201)", "HSE06": 2.47, "HISS": 2.44, "r²SCAN": 2.36}]}, {"quantity": "the level +1/0, in eV over the valence edge of Si", "methods_and_checks": ["Plane-wave PAW DFT, with waves that fade out about a cutoff of 510 eV and end at 561, the one k-point (¼, ¼, ¼) and 0.01 eV of Gaussian smearing. The meta-GGA r²SCAN and the screened hybrid HSE06 each relaxed all the atoms, at a fixed lattice. Each cell is a periodic stack of 200 to 350 atoms or so, and a charge's images are corrected for in a model of layered dielectrics. Each charge has the lowest form that a search found near that site with the charge kept at the defect. Where a level lies outside the stack's gap, one of its charges is only metastable, and may lie several eV over a form that gives its carrier to the bands. A layer's band edges are calculated apart, in the same functional on a k-mesh, and lined up by the potential at its inner atoms. They are the bulk material's, and lack a thin layer's confinement, though a monolayer's are those of the lone sheet. A crystal's have r²SCAN's shift from spin–orbit coupling, which nothing else has, and a glass's lie in the tails of its bands. Against 10 measured levels of dangling bonds at Si and SiC under SiO₂, HSE06 was 0.58 eV off on average (28% of the gap). That failed our check, as it did no better between like cases than predicting no change. On Si its +1/0 levels were on average 0.31 eV too low (28%), and its 0/−1 levels 0.13 eV too high (12%). On SiC those of a C adatom over a second-layer C, which may not be the measured centre, were 2.01 eV too high (62%). Against 46 measured levels of main-group defects in bulk crystals, placed in the middle of such stacks' channels, HSE06 gave a value for 43, and was 0.13 eV off on average (7% of the gap). That missed our marks, but beat predicting no change between like cases. Against 24 measured levels of transition metals placed likewise, HSE06 was 0.18 eV off on average (13% of the gap). That passed our check. Against 9 measured levels in insulators, which are less surely assigned, HSE06 gave a value for 7, and was 0.54 eV off on average (8% of the insulator's calculated gap), mostly too low. That missed our marks, but beat predicting no change between like cases. Against 36 measured valence offsets at insulators, HSE06 was 0.73 eV off on average (36% of their size), mostly too low. That missed our marks, but beat predicting no change between like cases. HSE06's isotropic hyperfine couplings were a median of 22% from 9 measured ones. That missed our marks, but beat predicting no change between like cases."], "members": [{"member": "in charge +1, 7.0 Å into the Si from interface 1, Si(001) under SiO₂; in charge 0, 7.1 Å into the Si from interface 1, Si(001) under SiO₂ (started beside Si79)", "note": "In HSE06 these two charges are never the lowest together.", "HSE06": 0.93, "TASK": 0.7, "r²SCAN": 0.62}, {"member": "in charge +1, 1.5 Å into the Si from interface 1, Si(001) under SiO₂; in charge 0, 1.2 Å into the Si from interface 1, Si(001) under SiO₂ (started beside Si121)", "note": "In HSE06 these two charges are never the lowest together.", "HSE06": 0.78, "HISS": 0.94, "r²SCAN": 0.5}, {"member": "in charge +1, 1.7 Å into the Si from interface 1, Si(001) under SiO₂; in charge 0, 0.5 Å into the Si from interface 1, Si(001) under SiO₂ (started beside Si102)", "TASK": 0.64, "r²SCAN": 0.5}, {"member": "in charge +1, 1.5 Å into the Si from interface 1, Si(001) under SiO₂; in charge 0, 0.6 Å into the amorphous SiO₂ from interface 1, Si(001) under SiO₂ (started beside O197)", "note": "In HSE06 these two charges are never the lowest together. In charge −1 the atoms ended in different forms in HSE06 and r²SCAN, so part of their difference is one of structure. In HSE06's charge 0 the defect's rebonding has left Si120 short of a bond, about 5 Å away and 2.6 Å into the Si from interface 1, Si(001) under SiO₂. In charge 0 an unpaired electron is centred there. A carrier on such an atom counts as staying at the defect, but the place given and the model of the images don't follow it there. ", "HISS": 1.13, "r²SCAN": 0.6}, {"member": "in charge +1, 1.0 Å into the amorphous SiO₂ from interface 1, Si(001) under SiO₂; in charge 0, 0.5 Å into the Si from interface 1, Si(001) under SiO₂ (started beside O189)", "note": "In charge +1 the atoms ended in different forms in HSE06 and r²SCAN, so part of their difference is one of structure."}, {"member": "in charge +1, 1.0 Å into the amorphous SiO₂ from interface 1, Si(001) under SiO₂; in charge 0, 0.4 Å into the amorphous SiO₂ from interface 1, Si(001) under SiO₂ (started beside O238)", "note": "In HSE06 these two charges are never the lowest together. In HSE06's charge 0 the defect's rebonding has left Si120 short of a bond, about 5 Å away and 2.6 Å into the Si from interface 1, Si(001) under SiO₂. In charge 0 an unpaired electron is centred there. A carrier on such an atom counts as staying at the defect, but the place given and the model of the images don't follow it there. ", "TASK": 0.5}, {"member": "in charge +1, 3.7 Å into the amorphous SiO₂ from interface 1, Si(001) under SiO₂; in charge 0, 2.7 Å into the amorphous SiO₂ from interface 1, Si(001) under SiO₂ (started beside O201)", "note": "In HSE06 these two charges are never the lowest together."}]}, {"quantity": "the formation energy of charge +1, in eV, with atoms exchanged with their elements and the Fermi level at the valence edge of Si", "methods_and_checks": ["Plane-wave PAW DFT, with waves that fade out about a cutoff of 510 eV and end at 561, the one k-point (¼, ¼, ¼) and 0.01 eV of Gaussian smearing. The meta-GGA r²SCAN and the screened hybrid HSE06 each relaxed all the atoms, at a fixed lattice. Each cell is a periodic stack of 200 to 350 atoms or so, and a charge's images are corrected for in a model of layered dielectrics. Each charge has the lowest form that a search found near that site with the charge kept at the defect. Where a level lies outside the stack's gap, one of its charges is only metastable, and may lie several eV over a form that gives its carrier to the bands. A layer's band edges are calculated apart, in the same functional on a k-mesh, and lined up by the potential at its inner atoms. They are the bulk material's, and lack a thin layer's confinement, though a monolayer's are those of the lone sheet. A crystal's have r²SCAN's shift from spin–orbit coupling, which nothing else has, and a glass's lie in the tails of its bands. Against 10 measured levels of dangling bonds at Si and SiC under SiO₂, HSE06 was 0.58 eV off on average (28% of the gap). That failed our check, as it did no better between like cases than predicting no change. On Si its +1/0 levels were on average 0.31 eV too low (28%), and its 0/−1 levels 0.13 eV too high (12%). On SiC those of a C adatom over a second-layer C, which may not be the measured centre, were 2.01 eV too high (62%). Against 46 measured levels of main-group defects in bulk crystals, placed in the middle of such stacks' channels, HSE06 gave a value for 43, and was 0.13 eV off on average (7% of the gap). That missed our marks, but beat predicting no change between like cases. Against 24 measured levels of transition metals placed likewise, HSE06 was 0.18 eV off on average (13% of the gap). That passed our check. Against 9 measured levels in insulators, which are less surely assigned, HSE06 gave a value for 7, and was 0.54 eV off on average (8% of the insulator's calculated gap), mostly too low. That missed our marks, but beat predicting no change between like cases. Against 36 measured valence offsets at insulators, HSE06 was 0.73 eV off on average (36% of their size), mostly too low. That missed our marks, but beat predicting no change between like cases. HSE06's isotropic hyperfine couplings were a median of 22% from 9 measured ones. That missed our marks, but beat predicting no change between like cases."], "members": [{"member": "7.0 Å into the Si from interface 1, Si(001) under SiO₂ (started beside Si79)", "HSE06": 0.86, "r²SCAN": 1.05}, {"member": "1.7 Å into the Si from interface 1, Si(001) under SiO₂ (started beside Si102)"}, {"member": "1.5 Å into the Si from interface 1, Si(001) under SiO₂ (started beside Si121)", "HSE06": 0.47, "HISS": 0.28}, {"member": "1.5 Å into the Si from interface 1, Si(001) under SiO₂ (started beside O197)", "note": "In charge −1 the atoms ended in different forms in HSE06 and r²SCAN, so part of their difference is one of structure. In HSE06's charge 0 the defect's rebonding has left Si120 short of a bond, about 5 Å away and 2.6 Å into the Si from interface 1, Si(001) under SiO₂. In charge 0 an unpaired electron is centred there. A carrier on such an atom counts as staying at the defect, but the place given and the model of the images don't follow it there. ", "HSE06": 0.4, "HISS": 0.21, "r²SCAN": 0.6}, {"member": "1.0 Å into the amorphous SiO₂ from interface 1, Si(001) under SiO₂ (started beside O189)", "note": "In charge +1 the atoms ended in different forms in HSE06 and r²SCAN, so part of their difference is one of structure."}, {"member": "1.0 Å into the amorphous SiO₂ from interface 1, Si(001) under SiO₂ (started beside O238)", "note": "In HSE06's charge 0 the defect's rebonding has left Si120 short of a bond, about 5 Å away and 2.6 Å into the Si from interface 1, Si(001) under SiO₂. In charge 0 an unpaired electron is centred there. A carrier on such an atom counts as staying at the defect, but the place given and the model of the images don't follow it there. ", "HSE06": 0.57, "HISS": 0.41, "r²SCAN": 0.9}, {"member": "3.7 Å into the amorphous SiO₂ from interface 1, Si(001) under SiO₂ (started beside O201)"}]}]}